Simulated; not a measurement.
{"formula": "LaPdBi", "space_group": "F-43m", "property": "the elastic constants, and the bulk, shear and Young's moduli", "method": {"name": "small strains, starting from the crystal as relaxed in r²SCAN", "program": "our DFT code", "run_in": "r²SCAN", "as_run": ["Our DFT code strained the relaxed crystal, in r²SCAN."], "in_general": "The cell is strained slightly along each independent direction, its atoms are relaxed, and the elastic constants are read from the stresses, in the ground state's own method and magnetic order. The moduli are Hill's means for a dense polycrystal at 0 K. They say how a perfect crystal gives at first, and nothing of when it yields or breaks. Our DFT code, VASP or ABINIT gives the forces and stresses, and our own scripts fit the constants to them. Outside our DFT code they also relax the atoms, and they correct VASP's stress for its cutoff."}, "notes": ["Our DFT code strained the relaxed crystal, in r²SCAN."], "values": {"bulk_modulus_in_GPa": 76, "shear_modulus_in_GPa": 35, "Young's_modulus_in_GPa": 90}, "structure": {"cell": {"a": 6.924}, "sites": [["La", "4a", 0, 0, 0], ["Pd", "4c", 0.25, 0.25, 0.25], ["Bi", "4b", 0.5, 0.5, 0.5]], "relaxed_in": "r²SCAN", "starting_structure": "a calculated one from the Materials Project"}, "notes_on_the_results": {"notes": ["Elastic constants in GPa (atoms relaxed under strains of about 1%): C₁₁ = 134, C₁₂ = 47.1, C₄₄ = 29.9.", "A polycrystal, by Hill's mean: bulk modulus 76.1 GPa, shear modulus 34.7 GPa, Young's modulus 90.4 GPa, Poisson's ratio 0.30."]}, "run_times": {"this_calculation": ["Our DFT code, r²SCAN relaxation in a fixed cell for the elastic constants, 2 runs (3 atoms, 15×15×15 k-mesh, 5 steps): 40 to 77 s each on 16 vCPUs (AMD EPYC)."]}}